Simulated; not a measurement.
{"formula": "Hf6CoSi2", "space_group": "P-62m", "property": "optical response and colour of a metal", "method": {"name": "r²SCAN", "program": "dft", "known_error": "In our tests on 21 metals, its reflectance near 633 nm missed the measured one by 4 percentage points in the median, but by 19 to 28 in copper, TiN and AuAl₂, and in an earlier test by 38 in VN."}, "notes": ["The spectrum is that of independent particles, without local fields or spin–orbit coupling. The free electrons' damping isn't calculated, but taken as 0.1 eV. The transitions between bands are smeared by 0.1 eV, and their lifetimes, which would smooth peaks and dips, are left out.", "A reflectance is a flat surface's at normal incidence, and the colour is that of its mirror reflection in daylight. They and ε are means over polarisations. The film is free-standing and has that mean ε, and the sunlight is AM1.5G. The sphere is far smaller than the wavelength, and a value for a range is a mean over photon energy.", "The lowest plasmon is taken as the first energy at which ε₁ rises through zero with an ε₂ under 2, or under 5 if that zero is sharp. The strongest peak of energy loss can lie far higher. Over 8 eV ε₁ often grazes zero, so the plasmon can be many eV wide, and another zero could have counted. Its energy hasn't been tested against measurement.", "The remaining notes are on the crystal's structure and ground state.", "r²SCAN puts the magnetic metals Cr, Fe and Co too low in energy beside many of their compounds, so one that has been made can seem unstable, most of all where that element is among its competing phases."], "values": {"unscreened_plasma_energy_of_free_electrons_eV": 3.71, "least_unscreened_plasma_energy_over_polarisations_eV": 2.43, "polarisation_of_plasmon_and_onset": "along c", "lowest_plasmon_eV": 18.51, "interband_onset_eV": null, "reflectance_percent": {"450 nm": 49, "550 nm": 51, "633 nm": 53, "650 nm": 54}, "permittivity_at_633_nm": {"ε1": 1.1, "ε2": 21}, "interband_ε2": {"0.5 eV": 66, "0.75 eV": 35, "1 eV": 27, "1.25 eV": 22, "1.5 eV": 25, "2 eV": 20, "3 eV": 15, "5 eV": 8.8}, "colour_CIELAB": {"L*": 77, "a*": 2, "b*": 2, "C*": 2}, "sunlight_absorbed_by_an_opaque_piece_percent": 44, "daylight_through_a_10_nm_film_percent": 24, "width_of_hyperbolic_range_eV": 0.0, "absorption_of_a_small_sphere_in_water_um2_per_um3": {"400 to 700 nm": 14, "700 to 1350 nm": 4.9}, "mean_interband_ε2_from_800_to_2500_nm": 32}, "structure": {"cell": {"a": 7.489, "c": 3.412}, "sites": [["Hf", "3f", 0.4081, 0, 0], ["Hf", "3g", 0.7494, 0, 0.5], ["Co", "1a", 0, 0, 0], ["Si", "2d", "1/3", "2/3", 0.5]], "relaxed_in": "r²SCAN", "starting_structure": "a calculated one from the Alexandria database"}, "ground_state": {"method": "r²SCAN", "program": "dft", "energy_above_hull_meV_per_atom": 87, "magnetic_order": "none"}, "notes_on_the_results": {"notes": ["The free electrons' plasma energy is 3.71 eV (2.4 across c and 5.4 along c). The plasmon is given for light polarised along c, where the crystal conducts best. That polarisation's ε₁ first rises through zero at 3.39 eV, but with an ε₂ of 9.3 that is too damped to count as a plasmon. The lowest zero that is sharp, or has little loss, is the plasmon at 18.51 eV.", "For light polarised along c, the ε₂ of the transitions between bands is already over 1 at 0.3 eV, the lowest energy that is looked at, so no onset is given. A clear window, in which it stays under 1 just above the plasmon, is looked for only where the plasmon lies under 5 eV.", "At 633 nm, by axis, ε is 2.7 + 19i across c and −2.1 + 23i along c. Depending on the polarisation, it reflects 51% across c and 58% along c, a contrast of 7 points.", "The absorption of a small sphere of it in water has no strong, clear peak between 0.5 and 5 eV, but rises to 54 μm² per μm³ by 5 eV. The sphere's plasmon needs ε₁ near −3.5 and a small ε₂.", "From 0.92 eV to 3.13 eV, ε₁ is negative for one polarisation and positive for another, and that is the widest of several such stretches. But to count as hyperbolic it has to be larger in size than ε₂ in both, and no such range is 0.05 eV wide. Within that stretch it comes nearest at 1.24 eV, where ε is 10 + 24i across c and −11 + 21i along c."]}, "run_times": {"this_property": ["r²SCAN single point with independent-particle optics (9 atoms, 468 k-points, 178 bands, k·p interpolation between the k-points): 3.3 min on 4 vCPUs (Intel Xeon)."]}}